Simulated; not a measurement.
{"formula": "CaPd3Ge2", "space_group": "C2/m", "property": "electric field gradients and quadrupole couplings", "method": {"name": "r²SCAN", "program": "our DFT code", "known_error": "In our tests on 74 crystals, 83 quadrupole couplings of various elements lay typically 10% from the measured ones, and within 25% four times in five, though small ones can be far off."}, "notes": ["The gradients are for atoms at rest. Vzz is the tensor's principal value of largest size. A coupling is the size of eQVzz/h, for the isotope's tabulated quadrupole moment Q (Stone, IAEA, INDC(NDS)-0833, 2021). A site's number counts its element's sites in the structure's order."], "caution": "Some of these results are doubtful; see the notes after them.", "values": {"sites": {"Ca1": {"Vzz_1e21_V_per_m2": -2.56, "asymmetry": 0.43, "Vzz_axis": "at 43° to its shortest bond (to Pd)", "isotope": "43Ca", "quadrupole_coupling_size_MHz": 2.53, "highest_NQR_line_MHz": 0.532}, "Ca2": {"Vzz_1e21_V_per_m2": 0.8, "asymmetry": 0.94, "Vzz_axis": "at 84° to its shortest bond (to Ge)", "isotope": "43Ca", "quadrupole_coupling_size_MHz": 0.79, "highest_NQR_line_MHz": 0.153}, "Pd1": {"Vzz_1e21_V_per_m2": -0.38, "asymmetry": 0.66, "isotope": "105Pd", "quadrupole_coupling_size_MHz": 6.08, "highest_NQR_line_MHz": 1.7}, "Pd2": {"Vzz_1e21_V_per_m2": -3.52, "asymmetry": 0.02, "isotope": "105Pd", "quadrupole_coupling_size_MHz": 56.2, "highest_NQR_line_MHz": 16.9}, "Pd3": {"Vzz_1e21_V_per_m2": -2.96, "asymmetry": 0.61, "isotope": "105Pd", "quadrupole_coupling_size_MHz": 47.3, "highest_NQR_line_MHz": 13.3}, "Pd4": {"Vzz_1e21_V_per_m2": -4.06, "asymmetry": 0.7, "isotope": "105Pd", "quadrupole_coupling_size_MHz": 64.8, "highest_NQR_line_MHz": 18.0}, "Pd5": {"Vzz_1e21_V_per_m2": -4.04, "asymmetry": 0.38, "isotope": "105Pd", "quadrupole_coupling_size_MHz": 64.4, "highest_NQR_line_MHz": 18.8}, "Ge1": {"Vzz_1e21_V_per_m2": 3.8, "asymmetry": 0.64, "isotope": "73Ge", "quadrupole_coupling_size_MHz": 18.0, "highest_NQR_line_MHz": 2.9}, "Ge2": {"Vzz_1e21_V_per_m2": 2.41, "asymmetry": 0.87, "isotope": "73Ge", "quadrupole_coupling_size_MHz": 11.4, "highest_NQR_line_MHz": 1.79}, "Ge3": {"Vzz_1e21_V_per_m2": 5.26, "asymmetry": 0.54, "isotope": "73Ge", "quadrupole_coupling_size_MHz": 24.9, "highest_NQR_line_MHz": 4.05}}}, "structure": {"cell": {"a": 16.616, "b": 4.022, "c": 10.019, "beta": 107.47}, "sites": [["Ca", "2a", 0, 0, 0], ["Ca", "4i", 0.1583, 0, 0.7008], ["Pd", "2d", 0, 0.5, 0.5], ["Pd", "4i", 0.0392, 0, 0.3281], ["Pd", "4i", 0.2168, 0, 0.3939], ["Pd", "4i", 0.3206, 0, 0.0356], ["Pd", "4i", 0.3787, 0, 0.799], ["Ge", "4i", 0.1964, 0, 0.1304], ["Ge", "4i", 0.3621, 0, 0.5454], ["Ge", "4i", 0.4602, 0, 0.2202]], "relaxed_in": "r²SCAN", "starting_structure": "a calculated one from the Alexandria database"}, "ground_state": {"method": "r²SCAN", "program": "our DFT code", "energy_above_hull_meV_per_atom": 8, "magnetic_order": "none"}, "notes_on_the_results": {"notes": ["The gradient at Pd1, Pd2, Pd3, Pd4 and Pd5 is what is left of large parts that cancel. In our repeats of gradients over 0.3 × 10²¹ V/m² that passed our other checks, our DFT code's and VASP's sizes differed by over a quarter at 3 of 36 sites of Pd and 12 of 55 of Pt.", "At Pd1, Pd2, Pd3, Pd4, Pd5, Ge1, Ge2 and Ge3, a coarser mesh of k-points may change the gradient by up to a quarter, or by 0.04 × 10²¹ V/m² where it is small.", "Where the asymmetry is near 1, Vzz's sign and axis say little."]}, "run_times": {"this_property": ["Our DFT code, r²SCAN single point with electric field gradients, 2 runs (18 atoms): 26 s (288 k-points) and 45 s (768 k-points) on 16 vCPUs."]}}